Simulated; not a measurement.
{"formula": "Ca2NiIr2", "space_group": "Immm", "property": "orbital make-up of the electronic states", "method": {"name": "r²SCAN, with Löwdin's projections of the states", "program": "our DFT code", "known_error": "In our tests on 61 crystals, our DFT code and VASP agreed within 0.05 eV on a centre and 1 point on a share nine times in ten, but another choice of orbitals often changes a share by 10 to 60% of itself, and typically moves a centre by 0.1 eV, or by 0.3 for an early metal's d and 0.7 for a metal's p."}, "notes": ["Our DFT code projects the states on free atoms' orbitals, made orthogonal by Löwdin's method, and our own script averages over energy, so counts and shares are approximate.", "A shell's centre is the mean energy of the middle 80% of its filled states, over all its element's atoms, and its marks are the means around their 10% and 90% points. Its count includes its share of the bonds, so a formally empty shell has one too.", "Energies are from the Fermi level, and states are counted down to −12 eV. A shell may have gaps between its marks, so its centre is a mean and needn't be a level. Weight in a distant band can pull a mark far out, and the centre too.", "Densities of states are of both spins, and are converged to about 5%, except beside narrow peaks and in dips. Those at the Fermi level are averaged over about 0.1 eV, so beside a steep edge they take in its tail.", "The rest of the states lies in shells that aren't named, such as most elements' outer s, or in no orbital, as between the atoms. Most metals' empty p shells aren't projected on, so their neighbours' counts and shares take in part of that weight.", "The empty d shell of Ca is projected on for the shares, and not for the counts.", "The d shell of Ca is wide enough to take in part of the neighbours' states, so its weight at the Fermi level can be too high.", "These states are calculated without spin–orbit coupling, which would split Ir 5d."], "values": {"filled_shells": {"Ni 3d": {"electrons_per_atom": 8.9, "centre_eV": -1.43, "lower_mark_eV": -3.2, "upper_mark_eV": -0.5}, "Ir 5d": {"electrons_per_atom": 8.3, "centre_eV": -2.96, "lower_mark_eV": -4.9, "upper_mark_eV": -1.0}}, "states_at_the_fermi_level_per_eV_per_atom": 0.43, "mean_states_per_eV_per_atom_in_ranges_from_the_fermi_level": {"−1.5 to 0 eV": 1.21, "−0.3 to 0 eV": 0.52, "0 to 0.3 eV": 0.47, "0 to 1.5 eV": 0.62}, "shares_at_the_fermi_level_percent": {"Ir 5d": 46, "Ni 3d": 25, "Ca 3d": 11, "the rest": 18}, "states_at_the_fermi_level_per_eV_per_atom_of_its_element": {"Ca 3d": 0.12, "Ni 3d": 0.54, "Ir 5d": 0.5}}, "structure": {"cell": {"a": 4.386, "b": 4.96, "c": 9.051}, "sites": [["Ca", "4i", 0, 0, 0.3063], ["Ni", "2b", 0, 0.5, 0.5], ["Ir", "4g", 0, 0.2535, 0]], "relaxed_in": "r²SCAN", "starting_structure": "a calculated one from the Alexandria database"}, "ground_state": {"method": "r²SCAN", "program": "our DFT code", "energy_above_hull_meV_per_atom": 34, "magnetic_order": "none"}, "notes_on_the_results": {"notes": ["Within 1.5 eV of the Fermi level the density of states, per eV and atom and averaged over about 0.1 eV, is highest (1.71) at −1.25 eV. Within 1.5 eV of the Fermi level it is lowest (0.43) at the Fermi level."]}, "run_times": {"this_property": ["Our DFT code, r²SCAN single point with density of states, 2 runs (5 atoms, 9×9×9 k-mesh, 17×17×17 k-mesh for the density of states): 18 to 19 s each on 16 vCPUs (AMD EPYC).", "Of these, the runs added for the analysis of the shells (methods run: r²SCAN) used 5.1 vCPU-minutes.", "Of these, the runs added for the analysis of the Fermi level (methods run: r²SCAN) used 4.8 vCPU-minutes.", "A calculation may also rest on runs that weren't added for it."]}}